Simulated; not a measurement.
{"formula": "Ag2Sc2USe6", "space_group": "C2/m", "property": "orbital make-up of the electronic states", "method": {"name": "r²SCAN+rVV10, with Löwdin's projections of the states", "program": "our DFT code", "known_error": "In our tests on 61 crystals, our DFT code and VASP agreed within 0.05 eV on a centre and 1 point on a share nine times in ten, but another choice of orbitals often changes a share by 10 to 60% of itself, and typically moves a centre by 0.1 eV, or by 0.3 for an early metal's d and 0.7 for a metal's p."}, "notes": ["Our DFT code projects the states on free atoms' orbitals, made orthogonal by Löwdin's method, and our own script averages over energy, so counts and shares are approximate.", "The remaining notes are on the crystal's structure and ground state.", "A partly filled 5f shell has several states in r²SCAN, and a calculation can end in one that is up to 0.1 eV per atom above the lowest, with another gap and another ranking of the magnetic orders.", "The ground state's moments on uranium are the spins alone, without the orbital moments that spin–orbit coupling brings. The real moments on uranium, and their order, may be quite different, or they may vanish.", "r²SCAN puts the filled 5f levels of uranium too high and the empty ones too low, so the real gap may be much wider than r²SCAN's.", "r²SCAN+rVV10 can choose the wrong magnetic order, or give one to a crystal that really has none."], "structure": {"cell": {"a": 6.892, "b": 11.983, "c": 6.661, "beta": 102.22}, "sites": [["Ag", "4g", 0, 0.1221, 0], ["Sc", "4h", 0, 0.3335, 0.5], ["U", "2c", 0, 0, 0.5], ["Se", "4i", 0.302, 0, 0.2665], ["Se", "8j", 0.222, 0.1744, 0.7324]], "relaxed_in": "r²SCAN+rVV10", "starting_structure": "a calculated one from the Alexandria database"}, "values": {"filled_shells": null, "shares_of_the_band_edges_percent": null}, "ground_state": {"method": "r²SCAN+rVV10", "program": "our DFT code", "energy_above_hull_meV_per_atom": 33, "magnetic_order": "antiferromagnetic"}, "notes_on_the_results": {"notes": ["A run for this analysis departs from the ground state's: the gap between the same k-points is 0.89 eV in place of 0.71. So one of the two isn't converged, or they are in different states. For that reason its figures, which follow, don't count as the crystal's values. Filled states per atom, of the shells that this analysis covers, with their centre, and in brackets their mean energies around the 10% and the 90% mark: Ag 4d, 9.8 electrons at −3.81 eV (−4.73 to −2.03); Sc 3d, 1.6 electrons at −2.77 eV (−8.55 to −1.23); U 6d, 2.4 electrons at −4.50 eV (−12.88 to −1.85); U 5f, 2.9 electrons at −0.56 eV (−2.16 to 0.00); Se 4p, 4.6 electrons at −2.70 eV (−4.65 to −1.13). Energies are from the valence-band top, and states are counted down to −12 eV, or −17 for Sc 3d, U 6d and Se 4p. A shell may have gaps between its marks, and a little weight in a distant band can pull either one far out. The d shells of Sc and U are wide enough to take in part of their neighbours' states, so their counts can be too high. In reality the 5f states of U are much changed by spin–orbit coupling and by correlation, which are left out, so their figures are only a rough guide.", "A run for this analysis departs from the ground state's: the gap between the same k-points is 0.89 eV in place of 0.71. So one of the two isn't converged, or they are in different states. For that reason its figures, which follow, don't count as the crystal's values. States within 0.3 eV of the valence-band top: 83% U 5f, 11% Se 4p, 3% Sc 3d and 1% Ag 4d. The highest filled state itself is 85% U 5f, 12% Se 4p, 2% Sc 3d and 1% Ag 4d. The d shell of Sc is wide enough to take in part of its neighbours' states, so its share can be too high. States within 0.3 eV of the conduction-band bottom: 71% U 5f, 12% Se 4p, 12% Sc 3d, 1% Ag 4d, 1% U 6d and 4% in other orbitals. The lowest empty state itself is 77% U 5f, 13% Sc 3d and 7% Se 4p. The analysis covers only Ag 4d, Sc 3d, U 6d, U 5f and Se 4p, so any other shell, such as the s of Ag, Sc and U, counts among the other orbitals, however large its part. In reality the 5f states of U are much changed by spin–orbit coupling and by correlation, which are left out, so their figures are only a rough guide."]}, "run_times": {"this_property": ["Our DFT code, r²SCAN+rVV10 single point with density of states, 2 runs (22 atoms, 378-point k-mesh for the density of states, spin-polarised): 8.1 min (60 k-points) and 16 min (175 k-points) on 16 vCPUs (Intel Xeon)."]}}